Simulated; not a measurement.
{"formula": "ThMgSi2", "space_group": "I4_1/amd", "property": "electric field gradients and quadrupole couplings", "method": {"name": "r²SCAN", "program": "dft", "known_error": "In our tests on 74 crystals, 83 quadrupole couplings of various elements lay typically 10% from the measured ones, and within 25% four times in five, though small ones can be far off."}, "notes": ["The gradients are for atoms at rest. Vzz is the tensor's principal value of largest size. A coupling is the size of eQVzz/h, for the isotope's tabulated quadrupole moment Q (Stone, IAEA, INDC(NDS)-0833, 2021). A site's number counts its element's sites in the structure's order.", "Spin–orbit coupling is left out, which can move the gradients at and beside Th. In our tests it moved some heavy elements' by next to nothing, and Bi's in Bi₂Se₃ by over half.", "We haven't compared a gradient at Th with measurement, so the known error doesn't cover it."], "caution": "Some of these results are doubtful; see the notes after them.", "values": {"sites": {"Th": {"Vzz_1e21_V_per_m2": -6.58, "asymmetry": 0.96, "isotope": "229Th", "quadrupole_coupling_size_MHz": 495, "highest_NQR_line_MHz": 132}, "Mg": {"Vzz_1e21_V_per_m2": 0.28, "asymmetry": 0.29, "Vzz_axis": "at right angles to c", "isotope": "25Mg", "quadrupole_coupling_size_MHz": 1.34, "highest_NQR_line_MHz": 0.397}, "Si1": {"Vzz_1e21_V_per_m2": -2.29, "asymmetry": 0.94}, "Si2": {"Vzz_1e21_V_per_m2": 3.1, "asymmetry": 0.1}}}, "structure": {"origin_choice": 2, "cell": {"a": 4.196, "c": 37.532}, "sites": [["Th", "8e", 0, 0.25, 0.296], ["Mg", "8e", 0, 0.25, 0.1251], ["Si", "8e", 0, 0.25, 0.7641], ["Si", "8e", 0, 0.25, 0.8268]], "relaxed_in": "r²SCAN", "starting_structure": "a calculated one, made by putting other elements into a structure from the Materials Project or the Crystallography Open Database and relaxing it with the learned potential PET-OMat"}, "ground_state": {"method": "r²SCAN", "program": "dft", "energy_above_hull_meV_per_atom": 0, "magnetic_order": "none"}, "notes_on_the_results": {"notes": ["At Th, Si1 and Si2, a coarser mesh of k-points may change the gradient by up to a quarter, or by 0.04 × 10²¹ V/m² where it is small.", "Where the asymmetry is near 1, Vzz's sign and axis say little."]}, "run_times": {"this_property": ["r²SCAN single point with electric field gradients (16 atoms, 675 k-points): 7 s on 16 vCPUs (AMD EPYC).", "r²SCAN single point with electric field gradients (16 atoms, 288 k-points): 11 s on 4 vCPUs (AMD EPYC).", "Together these used 2.6 vCPU-minutes."]}}